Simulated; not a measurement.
{"step": "CH2CO* → CH2* + CO*", "face": "Ir(111)", "about": "Part of a network of reactions for the thermal atomic layer deposition of Ir on itself. The slab was cut from the crystal at rev-vdW-DF2's lattice (a = 3.859 Å), and is 11.1 Å thick, with its lowest 67% of atoms held. In rev-vdW-DF2's tests of this slab with Cl, CO and an adatom, a finer k-mesh than the energies' moved an energy of adsorption by up to 0.02 eV (1.0%), a wider cell (where the site was the same) by 0.05 eV (2.3%), and more held layers by 0.06 eV (2.9%), where the percentages are of those energies' mean size.", "method": "Plane-wave PAW DFT in our DFT code. rev-vdW-DF2 made the structures and vibrations, from starts that learned potentials proposed, and r²SCAN+rVV10, optB88-vdW and RPBE are single points on those structures. optB88-vdW is close kin to rev-vdW-DF2, so their agreement shows little, and RPBE has no dispersion, so it binds large fragments too weakly. A star marks what is adsorbed. Each fragment is alone in its cell on a clean face, where a film that grows is crowded and rough. Energies are electronic, with no zero-point energy unless they say so. The slab is Ir96, with its lowest 64 atoms held, in a cell of 1.03 nm² by 27.5 Å, with a dipole correction. Its k-mesh is 2×2 shifted for structures and 3×3 shifted for energies, which are extrapolated from a Gaussian smearing of 0.2 eV. Each energy had a search for lower electronic states. rev-vdW-DF2's also tested for a magnet, and the other methods have spin only where it found one. Wavenumbers are with the slab held still, so by the reduced mass the stretch of a bond to one of its atoms is too low, by up to about half where that atom is much the lighter. Reactants and products are each at their lowest found, and apart, from runs that aren't among those timed here. Free molecules and solids were relaxed in rev-vdW-DF2 too, in cells and meshes of their own, and each method has one cutoff for them and the slab. Atoms count as bonded within 1.22 times the sum of their covalent radii plus 0.1 Å, and hollows of different stacking aren't told apart.", "search": "The learned potential PET-MAD began 18 scans and 40 guesses with the bonds half made, and refined the lowest, which it also tried at 24 other places. DFT tried 1 of the lowest paths, and a lower one may exist. Moves between sites and conformers are taken to be faster than the step. One calculator jumped between all these structures, which is the likely cause of any warning on its trajectory's energy.", "known_errors": ["Against 15 barriers of small molecules on Ru, Rh, Ir and NiAl, derived from measurements (three are those of functionals that match molecular beams, one of them RPBE), the mean absolute error was 0.41 eV (46% of the mean size) in rev-vdW-DF2, 0.50 (55%) in r²SCAN+rVV10, 0.35 (39%) in optB88-vdW and 0.16 (18%) in RPBE. On average rev-vdW-DF2 put the 7 from the gas 0.56 eV (77%) too low, the 5 splittings on the surface 0.29 eV (31%) too low and the 3 recombinations 0.28 eV (22%) too high. In rev-vdW-DF2, 29 differences between them of over 0.2 eV (0.87 on average) were 58% off, and 86% had the right sign. So rev-vdW-DF2 missed our pass mark (0.2 eV and 25%, with differences under 50% off and 85% right in sign). RPBE met it. Trends between faces are barely tested. No measured case had a halogen, a precursor or a large ligand, or was on Mo or a silicide.", "A random 162 steps were searched again on PET-MAD alone, about three times as hard and from another seed. In rev-vdW-DF2 its top was over 0.1 eV lower (about 14% of a typical barrier) in 24, and that much higher in 11. Only 10 of the lower ones were converged saddles that lead to the products, and those were at most 0.5 eV lower.", "As a test of the program alone, VASP made r²SCAN+rVV10 single points on the same structures for 1099 steps of smaller fragments without spin. Its barriers differed from our DFT code's by a mean 0.004 eV (0.6% of their mean size), and by at most 0.03."], "outcome": "The top is a saddle that was converged on DFT's forces, with a negative curvature along its mode. DFT relaxations from its two sides gave the structures before and after it. Those could stop at 0.05 eV/Å, so either may be a shelf and no true minimum.", "top_above_the_reactants_eV": {"rev-vdW-DF2": 0.5, "r²SCAN+rVV10": 0.6, "optB88-vdW": 0.48, "RPBE": 0.28, "range": "0.32 eV, 69% of their mean size (0.12 eV without RPBE)"}, "top_above_the_free_molecule_eV": {"rev-vdW-DF2": -1.35, "r²SCAN+rVV10": -1.59, "optB88-vdW": -1.27, "RPBE": -0.58, "range": "1.01 eV, 84% of their mean size (0.32 eV without RPBE)", "signs": "agree"}, "reaction_energy_eV": {"rev-vdW-DF2": -0.8, "r²SCAN+rVV10": -0.82, "optB88-vdW": -0.85, "RPBE": -1.05, "range": "0.25 eV, 28% of their mean size (0.05 eV without RPBE)", "signs": "agree"}, "rates": {"about": "By transition-state theory, at kT/h over the highest in free energy of the top and the two sides, with no tunnelling, diffusion or count of equivalent paths. Where two fragments meet, a constant is per site, and is to be multiplied by both coverages. The adsorbate's atoms vibrate harmonically on a rigid slab, with imaginary modes and those under 50 cm⁻¹ raised to that, which understates the entropy of what is loosely bound.", "°C": [200, 300, 400], "forward": {"rev-vdW-DF2_zero_point_change_to_the_top_eV": -0.06, "rev-vdW-DF2_prefactor_over_the_top_at_300_°C_per_s": "5.1e+13", "log10_rate_constant_per_s": {"rev-vdW-DF2": [9.0, 9.9, 10.5], "r²SCAN+rVV10": [7.9, 9.0, 9.8], "optB88-vdW": [9.2, 10.1, 10.7], "RPBE": [11.3, 11.8, 12.1], "range": [3.4, 2.8, 2.3], "range_without_RPBE": [1.3, 1.1, 0.9]}}, "backward": {"rev-vdW-DF2_zero_point_change_to_the_top_eV": 0.0, "rev-vdW-DF2_prefactor_over_the_top_at_300_°C_per_s": "3.0e+12", "log10_rate_constant_per_s": {"rev-vdW-DF2": [-1.3, 1.1, 2.8], "r²SCAN+rVV10": [-2.6, 0.0, 1.9], "optB88-vdW": [-1.6, 0.9, 2.6], "RPBE": [-1.7, 0.8, 2.6], "range": [1.3, 1.1, 0.9], "range_without_RPBE": [1.3, 1.1, 0.9]}}, "from_the_gas": {"about": "Of an ideal gas that is trapped at every collision, and then either leaves or takes this step, on 15 sites a nm².", "collisions_per_site_and_s_at_10_Pa": [12000.0, 11000.0, 10000.0], "log10_chance_per_collision": {"rev-vdW-DF2": [0.0, 0.0, 0.0], "r²SCAN+rVV10": [0.0, 0.0, 0.0], "optB88-vdW": [0.0, 0.0, 0.0], "RPBE": [0.0, -0.1, -0.4], "range": [0.0, 0.1, 0.4], "range_without_RPBE": [0.0, 0.0, 0.0]}}}, "in_rev-vdW-DF2": {"apart": {"CH2CO*": "C to 1 Ir; C to 3 Ir; O to 1 Ir", "CH2*": "C to 2 Ir", "CO*": "C to 1 Ir"}, "along_the_path": {"before": {"eV_against_the_top_on_the_structures_mesh": -0.4, "parting_C1–C4_Å": 1.51, "bonded": "C to 1 Ir (×2)"}, "top": {"eV_against_the_top_on_the_structures_mesh": 0.0, "parting_C1–C4_Å": 1.65, "bonded": "C to 2 Ir; C to 1 Ir"}, "after": {"eV_against_the_top_on_the_structures_mesh": -1.05, "parting_C1–C4_Å": 2.93, "bonded": "C to 2 Ir (×2)"}}, "at_the_top": {"bonds_to_the_slab_Å": {"C1–Ir(s)": [2.15, 2.34], "C4–Ir(s)": [1.91]}, "own_bonds_Å": {"C1–H2": 1.1, "C1–H3": 1.1, "C1–C4": 1.65, "C4–O5": 1.18}, "bader_charge_e": -0.21, "bader_charges_e": {"C1": -0.23, "H2": 0.08, "H3": 0.09, "C4": 0.92, "O5": -1.06}, "work_function_eV": {"clean": 5.75, "with_it": 5.65}, "d_band_centre_of_the_bonded_atoms_when_clean_eV": -2.13, "largest_move_of_a_slab_atom_Å": 0.25, "wavenumbers_cm-1": "256i 60 129 155 336 445 455 612 685 973 979 1303 1819 2933 3033", "structure_Å": "C1 0.00 0.00 1.92; H2 0.26 -0.93 2.45; H3 0.31 0.91 2.45; C4 -1.64 0.05 2.16; O5 -2.22 0.07 3.19; Ir(s) 1.12 0.02 0.09; Ir(s) -1.63 0.06 0.24"}}, "notes": ["No barrier was sought between the gas and its adsorbed state."], "run_times": ["a search for a fragment's poses with the learned potential PET-MAD (101 atoms): 190 s on 16 vCPUs (AMD EPYC).", "a search for a step's saddles with the learned potential PET-MAD (101 atoms): 971 s on 16 vCPUs (AMD EPYC).", "rev-vdW-DF2 search for a saddle and its ends in our DFT code, with the learned potential PET-MAD choosing the steps (101 atoms): 494 s on 16 vCPUs (AMD EPYC).", "rev-vdW-DF2 relaxation of a slab in our DFT code (96 atoms): 58 s on 16 vCPUs (AMD EPYC).", "rev-vdW-DF2 single point on a slab in our DFT code, with a search for lower electronic states, 3 runs (96 to 101 atoms): 30 to 578 s each on 16 vCPUs (AMD EPYC).", "r²SCAN+rVV10 single point on a slab in our DFT code, with a search for lower electronic states, 2 runs (96 to 101 atoms): 206 to 225 s each on 16 vCPUs (AMD EPYC).", "optB88-vdW single point on a slab in our DFT code, with a search for lower electronic states, 2 runs (96 to 101 atoms): 52 to 67 s each on 16 vCPUs (AMD EPYC).", "RPBE single point on a slab in our DFT code, with a search for lower electronic states, 2 runs (96 to 101 atoms): 39 to 55 s each on 16 vCPUs (AMD EPYC).", "rev-vdW-DF2 force constants of an adsorbate by finite differences in our DFT code (101 atoms): 831 s on 16 vCPUs (AMD EPYC)."]}